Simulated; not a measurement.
{"molecule": "AlH3(OMe2)", "what": "The cross section and rate for the ionisation of (dimethyl ether)trihydridoaluminium by electrons, with its polarisability, in the gas", "formula": "C2H9AlO", "ligands": {"OMe2": "dimethyl ether"}, "about": "Each species is calculated as one molecule in vacuum, in its lowest form found. Molecules are chosen to fill series, and some have never been made.", "series": ["The ions of MH3(OMe2), in the gas", "The ions of Al(OMe2)X3, in the gas", "The ions of AlH3L (L neutral), in the gas"], "method": {"structure": "The lowest form found of the neutral, a singlet, from starts that the learned potential OrbMol-v2 proposed. It was relaxed in ωB97X-D3(BJ), in PySCF.", "cross_section": "The binary-encounter-Bethe (BEB) model of Kim and Rudd (Phys. Rev. A 50, 3954), a formula with no fitted constant, on the binding and kinetic energies of Hartree–Fock orbitals from PySCF 2.15.1. Those are in def2-TZVP. The level with the largest share (98%) of the orbital that ωB97X-D3(BJ)'s ion lacks is moved to ωB97M-V's vertical ionisation energy, as is any that lies above that, and the others keep Hartree–Fock's energies, which are often too deep. The rates depend strongly on those levels, so they're rougher than the peak. It's the total over all the ions that a collision gives, but leaves out excitation followed by autoionisation. Orbitals of like energies are listed together. Atoms beyond Ne have that basis uncontracted, and SBKJC core potentials, after Huo and Kim (Chem. Phys. Lett. 319, 576). Ionisation from those cores is left out.", "on_G₀W₀'s_levels": "The same sum, on ωB97X-D3(BJ)'s orbitals in that basis, with their binding energies from PySCF's G₀W₀ (density-fitted, by analytic continuation), and with no level moved. Each estimates a band of the photoelectron spectrum, without spin–orbit coupling, though beyond about 20 eV a real band often breaks up into satellites. Levels that DFT puts deeper than 40 eV only keep DFT's energies, and are marked so. A level's make-up is Löwdin's, in the free atoms' orbitals.", "dipole_and_polarisability": "ωB97M-V without its VV10 term, in PySCF, with all electrons in x2c-TZVPPall and diffuse functions. The polarisability is the electronic part alone, from the dipole in small static fields."}, "checks_against_measurements": ["On 13 measured peak cross sections of main-group molecules (etchants, CO2 and halides of Si, Ga, Ge and Sn), BEB on Hartree–Fock's levels is off by a mean of 1.54 Å² (20.6%), and it misses the limits that were set beforehand (20% in values, 50% in their differences, and 85% of those with the right sign). Its mean signed error is -9.8%, and its largest is 3.71 Å². Its differences between related molecules are 38% off, and 10 of the 11 that are clearly not zero have the right sign. On those 13, BEB on G₀W₀'s levels is off by 22.7%, and misses the limits too. On 7 more (alcohols, oxides of nitrogen and C2H2), which are too few to judge, the two are off by 12.5% and 20.6%, or 16.1% and 19.5% with a rough value for SiMe4.", "The rates, and the cross sections away from the peak, aren't checked.", "On 240 measured photoelectron bands up to 20 eV, of 50 small closed-shell molecules with no metal (matched in order), G₀W₀ is off by a mean of 0.24 eV (1.6%) and at most 1.0 eV, which passes the limit of 3% that was set beforehand. On 58 measured first bands of closed shells, many with heavy atoms, G₀W₀ is off by a mean of 0.15 eV (1.3%) and at most 0.5 eV, which passes the limit of 3% that was set beforehand. Radicals' aren't checked.", "On 16 measured polarisabilities (of hydrides, halides, three metallocenes and OsO4), ωB97M-V is off by a mean of 0.31 Å³ (3.6%), which passes the limit of 6% that was set beforehand, as do its trends. It had no case like this one, so this counts as unchecked."], "vertical_ionisation_energy_eV": {"ωB97M-V": 9.93, "PBE0-D3(BJ)": 9.68, "r²SCAN-D4": 9.52, "B2GP-PLYP-D3(BJ)": 9.87, "CCSD(T)": 10.03}, "Hartree–Fock_orbitals_[binding_eV,kinetic_eV,electrons]": [[10.6, 13.3, 4, "moved to the ionisation energy"], [13.3, 30.4, 2], [14.0, 37.0, 2], [15.6, 34.2, 4], [16.3, 28.3, 2], [18.9, 43.7, 2], [19.4, 38.2, 2], [20.0, 37.8, 2], [25.3, 41.9, 2], [27.7, 40.8, 2], [39.4, 68.5, 2], [307.9, 436.0, 4], [561.7, 794.4, 2]], "BEB_cross_section_Å²": {"10 eV": 0.0299, "12 eV": 0.871, "15 eV": 2.16, "20 eV": 4.59, "30 eV": 8.19, "50 eV": 10.9, "70 eV": 11.4, "100 eV": 10.9, "200 eV": 8.5, "500 eV": 4.93, "1000 eV": 2.97}, "its_peak": {"eV": 70, "Å²": 11.4}, "BEB_rate_coefficient_for_Maxwellian_electrons_m³_per_s": {"kT = 2 eV": {"value": 3.9e-16, "with_the_methods'_highest_and_lowest_ionisation_energies": [3.7e-16, 5.1e-16]}, "kT = 3 eV": {"value": 2.9e-15, "with_the_methods'_highest_and_lowest_ionisation_energies": [2.8e-15, 3.5e-15]}, "kT = 5 eV": {"value": 1.7e-14, "with_the_methods'_highest_and_lowest_ionisation_energies": [1.7e-14, 2e-14]}, "kT = 10 eV": {"value": 8.4e-14, "with_the_methods'_highest_and_lowest_ionisation_energies": [8.3e-14, 9e-14]}}, "on_G₀W₀'s_levels": {"G₀W₀_levels_[binding_eV,kinetic_eV,electrons,make-up]": [[10.3, 13.9, 4, "67% H 1s, 29% Al 3p"], [12.3, 47.7, 2, "53% O 2p, 29% H 1s"], [13.1, 27.1, 2, "44% H 1s, 21% Al 3s"], [14.7, 34.0, 2, "32% C 2p, 32% H 1s"], [15.0, 33.2, 2, "55% C 2p, 36% H 1s"], [15.6, 28.8, 2, "60% C 2p, 37% H 1s"], [17.8, 35.6, 2, "44% C 2p, 32% O 2p"], [17.8, 44.7, 2, "39% C 2p, 36% O 2p"], [18.4, 36.2, 2, "39% O 2p, 34% C 2p"], [22.8, 43.1, 2, "35% C 2s, 34% H 1s"], [24.9, 42.5, 2, "46% C 2s, 27% H 1s"], [33.9, 68.7, 2, "62% O 2s"], [281.9, 435.6, 4, "99% C 1s", "DFT's"], [525.3, 793.8, 2, "100% O 1s", "DFT's"]], "BEB_cross_section_Å²": {"12 eV": 0.65, "15 eV": 2.03, "20 eV": 4.76, "30 eV": 8.63, "50 eV": 11.5, "70 eV": 12.0, "100 eV": 11.5, "200 eV": 8.97, "500 eV": 5.2, "1000 eV": 3.14}, "its_peak": {"eV": 70, "Å²": 12.0}, "BEB_rate_coefficient_for_Maxwellian_electrons_m³_per_s": {"kT = 2 eV": 3.3e-16, "kT = 3 eV": 2.7e-15, "kT = 5 eV": 1.7e-14, "kT = 10 eV": 8.7e-14}, "agreement": "Its first level, at 10.21 eV, is 3% above ωB97M-V's vertical ionisation energy. Its peak is 6% above that on Hartree–Fock's levels, and its rate at kT = 3 eV is 7% below theirs."}, "in_ωB97M-V": {"dipole_moment_D": 5.09, "mean_polarisability_Å³": 9.59}, "atoms_in_ωB97X-D3(BJ)_Å": "Al 0.000 0.000 0.000; H -0.002 1.570 0.304; H -0.554 -0.523 -1.406; H -0.188 -0.980 1.259; C 2.311 -1.586 -0.738; O 1.940 -0.273 -0.292; C 2.791 0.232 0.746; H 2.233 -2.303 0.095; H 1.610 -1.861 -1.536; H 3.340 -1.559 -1.127; H 2.732 -0.419 1.633; H 2.428 1.237 0.994; H 3.826 0.281 0.374", "run_times": ["ωB97X-D3(BJ) relaxations of a neutral species, with its vibrations, and its single points in four functionals and with spin–orbit coupling, and its ions at that structure, its Hartree–Fock orbitals and its dipole in small fields, in PySCF (13 atoms): 304 s on 4 vCPUs (AMD EPYC).", "ωB97X-D3(BJ) single points of a neutral and its cation, with the neutral's Hartree–Fock orbitals and G0W0 levels, in PySCF (13 atoms): 43 s on 4 vCPUs (Intel Xeon)."]}